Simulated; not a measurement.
{"formula": "Ba8Sr3CaW4O24", "space_group": "P-1", "property": "band gap", "method": {"name": "HSE06, without phonons or spin–orbit coupling, but for the values that name the coupling", "program": "dft"}, "notes": ["Whether the gap is direct is left open, since the calculated cell is nearly 4 copies of a smaller one, whose bands it folds together.", "The change that spin–orbit coupling makes to the gap is from HSE06 made self-consistent with it."], "structure": {"cell": {"a": 6, "b": 10.43, "c": 10.547, "alpha": 81.01, "beta": 73.25, "gamma": 90.01}, "sites": [["Ba", "2i", 0.0595, 0.6825, 0.8781], ["Ba", "2i", 0.187, 0.0621, 0.6302], ["Ba", "2i", 0.3183, 0.4381, 0.3659], ["Ba", "2i", 0.44, 0.8069, 0.1274], ["Sr", "1a", 0, 0, 0], ["Sr", "2i", 0.2489, 0.7508, 0.501], ["Ca", "1e", 0.5, 0.5, 0], ["W", "2i", 0.1209, 0.3778, 0.7518], ["W", "2i", 0.3769, 0.1275, 0.2473], ["O", "2i", 0.0905, 0.6714, 0.34], ["O", "2i", 0.1341, 0.1755, 0.3942], ["O", "2i", 0.1045, 0.2021, 0.8454], ["O", "2i", 0.1403, 0.553, 0.6604], ["O", "2i", 0.1475, 0.5799, 0.1089], ["O", "2i", 0.1466, 0.0821, 0.1654], ["O", "2i", 0.3258, 0.427, 0.8514], ["O", "2i", 0.3791, 0.9221, 0.8969], ["O", "2i", 0.3551, 0.9519, 0.3435], ["O", "2i", 0.403, 0.3034, 0.149], ["O", "2i", 0.3824, 0.3376, 0.6114], ["O", "2i", 0.3963, 0.827, 0.6678]], "relaxed_in": "r²SCAN", "starting_structure": "a calculated one from the Materials Project"}, "values": {"band_gap_eV": 4.36, "gap_type": null, "least_direct_gap_eV": null, "band_gap_with_spin_orbit_eV": 4.35}, "ground_state": {"method": "r²SCAN", "program": "dft", "energy_above_hull_meV_per_atom": 3, "band_gap_eV": 3.36, "band_gap_with_spin_orbit_eV": 3.34, "magnetic_order": "none"}, "notes_on_the_results": {"on_the_method": {"known_error": "In our tests on 35 oxides of early transition metals to which it gave over 4 eV, HSE06's gap was always wider than the measured one, mostly an edge of absorption, by 1.0 eV on average."}}, "run_times": {"this_property": ["HSE06 single point with band energies (40 atoms, 12 k-points, bands at 6 k-points): 37 s on 32 vCPUs (AMD EPYC).", "HSE06 single point with band energies (40 atoms, 6 k-points, bands at 1 k-point): 25 s on 16 vCPUs (AMD EPYC).", "HSE06+SOC single point with band energies (40 atoms, 6 k-points, bands at 1 k-point): 90 s on 32 vCPUs (AMD EPYC).", "Together these used 74 vCPU-minutes."]}}